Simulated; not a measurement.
{"material": "a (001) superlattice of rutile TiO₂ and SnO₂, with 3 and 1 planes of cations in turn, stress-free", "wanted": "its energy against competing phases", "series": ["a (hkl) superlattice of rutile TiO₂ and SnO₂, with 3 and 1 planes of cations in turn, stress-free: the layers' plane changes", "a (001) superlattice of rutile TiO₂ and SnO₂, stress-free: the number of planes of each changes", "a (001) superlattice of rutile TiO₂ and another oxide, with 3 and 1 planes of cations in turn, stress-free: that oxide changes"], "method": "Plane-wave PAW DFT in VASP 6.6.1 (a patched build, r10), at 0 K and without spin, in a neutral periodic cell, Ti₆Sn₂O₁₆. It has a cutoff of 600 eV, mostly the GW potentials, a correction for Pulay stress, and 16 k-points, moved a quarter of a step off Γ. The learned potential PET-MAD searched for distortions from 34 shaken starts, and PBEsol relaxed its lowest 2 minima and went on from the lowest. Each functional relaxed the atoms and the lattice itself, and went on downhill wherever a vibration at Γ was unstable, alone or with a strain, whose stiffness was taken from the learned potential. So only distortions with this cell's period were tried. Each other phase has its own search and relaxations, in a cell and on a k-mesh of its own. HSE06's energies are for the r²SCAN+rVV10 structures, as PBEsol's on a fine k-mesh plus the hybrid's change from it on a coarse one.", "definitions": "A formula unit is that of the undoped host, TiO₂, with its share of any added or missing atoms. Energies have no zero-point or thermal part, and no surfaces. A cell's framework is the bonds of the cations on Ti's sites, up to 1.3 times each one's mean length. The cell counts as its phase while it keeps most of the ideal framework's bonds, gains few others, and keeps roughly its shape, so it may be tilted, distorted, or rebuilt around a dopant. Coordinations are Hoppe's effective ones. Other compounds of these elements, which weren't tried, may lie lower.", "known_errors": ["Against measurements, where the first method is judged by marks that were set beforehand.", "The enthalpy from undoped rutile to anatase, brookite and α-PbO₂-type TiO₂, in r²SCAN+rVV10, PBEsol, the LDA and HSE06: 3 changes are off by 169%, 287%, 240% and 305% of their mean size (mark 50%); the sign is right in 0, 0, 0 and 0 of 3 (mark 100%). That misses.", "No superlattice has a check against measurements.", "No energy of splitting has a check against measurements.", "In four cases, finer k-meshes moved these energies by up to 1.5 meV per formula unit (6% of that difference), and HSE06's by up to 4 meV (1% of that one).", "The learned potential slightly favours polar forms. Of the first 135 cells that were searched again from another seed, two ended lower, by 1 and 4 meV per formula unit. "], "a_formula_unit_could_split_into": {"rutile TiO₂": 0.75, "rutile SnO₂": 0.25}, "its energy over the compounds into which it could split, in meV per formula unit": {"r²SCAN+rVV10": 71.2, "PBEsol": 73.5, "LDA": 81.8, "HSE06": 68.9, "methods_agree_on_the_sign": "yes"}, "each_phase_in_r²SCAN+rVV10": {"rutile": {"space_group": "Imma", "a_b_c_A": [4.635, 4.635, 3.018], "volume_per_formula_unit_A3": 32.42, "mean_bond_A_and_coordination": {"Ti": [1.952, 5.8], "Sn": [2.051, 6.0]}, "framework's_bonds": {"ideal": 48, "lost": 0, "new": 0}, "largest_shift_from_an_ideal_site_A": 0.16, "HSE06_gap_eV": 3.51}, "rutile TiO₂": {"space_group": "P4_2/mnm", "a_b_c_A": [4.584, 4.584, 2.951], "volume_per_formula_unit_A3": 31.0, "mean_bond_A_and_coordination": {"Ti": [1.954, 6.0]}, "framework's_bonds": {"ideal": 48, "lost": 0, "new": 0}, "largest_shift_from_an_ideal_site_A": 0.0, "HSE06_gap_eV": 3.4}, "rutile SnO₂": {"space_group": "P4_2/mnm", "a_b_c_A": [4.747, 4.747, 3.201], "volume_per_formula_unit_A3": 36.07, "mean_bond_A_and_coordination": {"Sn": [2.061, 6.0]}, "framework's_bonds": {"ideal": 48, "lost": 0, "new": 0}, "largest_shift_from_an_ideal_site_A": 0.01, "HSE06_gap_eV": 2.91}}, "run_times": ["a search with the learned potential PET-MAD, 3 runs (24 atoms): 56 to 74 s each on 16 vCPUs (AMD EPYC, Intel Xeon).", "PBEsol relaxation in VASP, 9 runs (24 atoms): 154 to 676 s each on 16 vCPUs (AMD EPYC, Intel Xeon).", "PBEsol forces on displaced atoms in VASP, 12 runs (24 atoms): 512 to 931 s each on 16 vCPUs (AMD EPYC, Intel Xeon).", "r²SCAN+rVV10 relaxation in VASP, 4 runs (24 atoms): 811 to 1,492 s each on 16 vCPUs (AMD EPYC).", "PBEsol permittivity and Born charges by perturbation theory in VASP, 4 runs (24 atoms): 1,226 to 1,739 s each on 16 vCPUs (AMD EPYC).", "r²SCAN+rVV10 forces on displaced atoms in VASP, 8 runs (24 atoms): 634 to 970 s each on 16 vCPUs (AMD EPYC, Intel Xeon).", "r²SCAN+rVV10 relaxation under constant forces in VASP, 2 runs (24 atoms): 1,070 to 1,748 s each on 16 vCPUs (AMD EPYC).", "r²SCAN+rVV10 levels on a fine mesh in VASP (24 atoms): 431 s on 16 vCPUs (AMD EPYC).", "PBEsol relaxation under constant forces in VASP (24 atoms): 577 s on 16 vCPUs (AMD EPYC).", "PBEsol levels on a fine mesh in VASP, 4 runs (24 atoms): 167 to 295 s each on 16 vCPUs (AMD EPYC, Intel Xeon).", "LDA relaxation in VASP, 3 runs (24 atoms): 320 to 877 s each on 16 vCPUs (AMD EPYC).", "LDA forces on displaced atoms in VASP, 4 runs (24 atoms): 286 to 873 s each on 16 vCPUs (AMD EPYC, Intel Xeon).", "LDA permittivity and Born charges by perturbation theory in VASP (24 atoms): 1,531 s on 16 vCPUs (AMD EPYC).", "LDA relaxation under constant forces in VASP (24 atoms): 461 s on 16 vCPUs (AMD EPYC).", "LDA levels on a fine mesh in VASP (24 atoms): 275 s on 16 vCPUs (AMD EPYC).", "HSE06 single point in VASP, 3 runs (24 atoms): 648 to 734 s each on 32 vCPUs (AMD EPYC, Intel Xeon).", "dielectric-dependent hybrid single point in VASP (24 atoms): 832 s on 32 vCPUs (AMD EPYC)."]}